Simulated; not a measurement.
{"series": "A molecule breaks one of a surface atom's bonds (the proton's relay: none; the surface: Si(100)-(2×1), with one F on each dimer atom; the site: 1; the bond: to *SiF (a dimer bond); the atom's end groups: F; the atom's bonds to the solid: 3)", "what_changes": "the etchant", "about": "These values are gathered from the members' own records, and the series may have further members that aren't given here. A pair of members is compared in the methods that have both. The methods disagree on it if two put it in opposite orders, each by more than any stated margin, and it's otherwise too close to tell if one is within that margin. Signs are counted likewise. A percentage is null where the mean size is within the margin. Agreement between methods doesn't show that they're right.", "quantities": [{"quantity": "the adsorption energy, in eV", "methods_and_checks": [{"for": ["F₂"], "about": "Plane-wave PAW DFT on slabs in the DFT code, with no zero-point terms. A learned potential proposed the structures, r²SCAN+rVV10 converged them, and any other method is a single point on those. Where 17 saddles from the same search were set against experiments, mostly for small molecules on silicon and metals, r²SCAN+rVV10's energy from the gas was off by 0.38 eV on average (70% of their mean size), and too low in 16. Against seven measured activation energies of eliminations from silanes, halodisilanes and germanes in the gas, r²SCAN+rVV10 with zero-point terms was off by 0.18 eV on average (8%), and missed our mark on the changes between like reactions (0.28 eV off, or about 100% of their mean size). On those molecules ωB97M-V (7%) and CCSD(T) (5%) met our marks. The highest step of one atom's removal didn't predict the measured activation energies of eight whole etches of Si and SiO₂, and missed our mark. Three of those, all by halogens or their atoms, had a stage for which no path to a stable product was found, and the other five were off by 0.8 eV on average (about 80%). RPBE has no dispersion term, so can put a state that dispersion binds, as it does a large adsorbed molecule, far too high. The methods' agreement is therefore also counted without it."}, {"for": ["HF"], "about": "Plane-wave PAW DFT on slabs in the DFT code, with no zero-point terms. A learned potential proposed the structures, r²SCAN+rVV10 converged them, and any other method is a single point on those. Where 17 saddles from the same search were set against experiments, mostly for small molecules on silicon and metals, r²SCAN+rVV10's energy from the gas was off by 0.38 eV on average (70% of their mean size), and too low in 16. Against seven measured activation energies of eliminations from silanes, halodisilanes and germanes in the gas, r²SCAN+rVV10 with zero-point terms was off by 0.18 eV on average (8%), and missed our mark on the changes between like reactions (0.28 eV off, or about 100% of their mean size). On those molecules ωB97M-V (7%) and CCSD(T) (5%) met our marks. The highest step of one atom's removal didn't predict the measured activation energies of eight whole etches of Si and SiO₂, and missed our mark. Three of those, all by halogens or their atoms, had a stage for which no path to a stable product was found, and the other five were off by 0.8 eV on average (about 80%). RPBE has no dispersion term, so can put a state that dispersion binds, as it does a large adsorbed molecule, far too high. The methods' agreement is therefore also counted without it. A value “on a cluster” is a hybrid's on the slab, corrected to the named method on a cluster that is cut from it, and so isn't independent of that hybrid's."}], "members": [{"member": "F₂", "note": "Its own record lists a doubt. A search for the etchant's first reaction there has a record of its own.", "r²SCAN+rVV10": -0.23, "HSE06-D3(BJ)": -0.03, "rev-vdW-DF2": -0.17, "RPBE": 0.18}, {"member": "HF", "r²SCAN+rVV10": -0.42, "CCSD(T) on a cluster": -0.38, "HSE06-D3(BJ)": -0.32, "rev-vdW-DF2": -0.34, "RPBE": 0.0, "ωB97M-V": -0.41}], "agreement": {"margin": 0.03, "all methods but RPBE and CCSD(T) on a cluster": {"on_each_member's_sign": {"agree": 1, "disagree": 0, "too_close_to_tell": 1}, "on_each_pair's_order": {"agree": 1, "disagree": 0}}, "all methods": {"on_each_member's_sign": {"agree": 0, "disagree": 1, "too_close_to_tell": 1}, "on_each_pair's_order": {"agree": 1, "disagree": 0}}, "HSE06-D3(BJ) against r²SCAN+rVV10": {"on_each_member's_sign": {"agree": 1, "disagree": 0, "too_close_to_tell": 1}, "on_each_pair's_order": {"agree": 1, "disagree": 0}, "mean_difference": 0.15, "mean_absolute_difference_as_percent_of_the_mean_size": 46.2, "mean_absolute_difference_in_changes_between_members_as_percent_of_their_mean_size": 52.6}, "rev-vdW-DF2 against r²SCAN+rVV10": {"on_each_member's_sign": {"agree": 2, "disagree": 0}, "on_each_pair's_order": {"agree": 1, "disagree": 0}, "mean_difference": 0.07, "mean_absolute_difference_as_percent_of_the_mean_size": 21.5, "mean_absolute_difference_in_changes_between_members_as_percent_of_their_mean_size": 10.5}, "RPBE against r²SCAN+rVV10": {"on_each_member's_sign": {"agree": 0, "disagree": 1, "too_close_to_tell": 1}, "on_each_pair's_order": {"agree": 1, "disagree": 0}, "mean_difference": 0.415, "mean_absolute_difference_as_percent_of_the_mean_size": 127.7, "mean_absolute_difference_in_changes_between_members_as_percent_of_their_mean_size": 5.3}}}, {"quantity": "the reaction energy, in eV", "methods_and_checks": [{"for": ["F₂"], "about": "Plane-wave PAW DFT on slabs in the DFT code, with no zero-point terms. A learned potential proposed the structures, r²SCAN+rVV10 converged them, and any other method is a single point on those. Where 17 saddles from the same search were set against experiments, mostly for small molecules on silicon and metals, r²SCAN+rVV10's energy from the gas was off by 0.38 eV on average (70% of their mean size), and too low in 16. Against seven measured activation energies of eliminations from silanes, halodisilanes and germanes in the gas, r²SCAN+rVV10 with zero-point terms was off by 0.18 eV on average (8%), and missed our mark on the changes between like reactions (0.28 eV off, or about 100% of their mean size). On those molecules ωB97M-V (7%) and CCSD(T) (5%) met our marks. The highest step of one atom's removal didn't predict the measured activation energies of eight whole etches of Si and SiO₂, and missed our mark. Three of those, all by halogens or their atoms, had a stage for which no path to a stable product was found, and the other five were off by 0.8 eV on average (about 80%). RPBE has no dispersion term, so can put a state that dispersion binds, as it does a large adsorbed molecule, far too high. The methods' agreement is therefore also counted without it."}, {"for": ["HF"], "about": "Plane-wave PAW DFT on slabs in the DFT code, with no zero-point terms. A learned potential proposed the structures, r²SCAN+rVV10 converged them, and any other method is a single point on those. Where 17 saddles from the same search were set against experiments, mostly for small molecules on silicon and metals, r²SCAN+rVV10's energy from the gas was off by 0.38 eV on average (70% of their mean size), and too low in 16. Against seven measured activation energies of eliminations from silanes, halodisilanes and germanes in the gas, r²SCAN+rVV10 with zero-point terms was off by 0.18 eV on average (8%), and missed our mark on the changes between like reactions (0.28 eV off, or about 100% of their mean size). On those molecules ωB97M-V (7%) and CCSD(T) (5%) met our marks. The highest step of one atom's removal didn't predict the measured activation energies of eight whole etches of Si and SiO₂, and missed our mark. Three of those, all by halogens or their atoms, had a stage for which no path to a stable product was found, and the other five were off by 0.8 eV on average (about 80%). RPBE has no dispersion term, so can put a state that dispersion binds, as it does a large adsorbed molecule, far too high. The methods' agreement is therefore also counted without it. A value “on a cluster” is a hybrid's on the slab, corrected to the named method on a cluster that is cut from it, and so isn't independent of that hybrid's."}], "members": [{"member": "F₂", "note": "Its own record lists a doubt. A search for the etchant's first reaction there has a record of its own.", "r²SCAN+rVV10": -8.54, "HSE06-D3(BJ)": -8.24, "rev-vdW-DF2": -8.01, "RPBE": -7.25, "ωB97M-V": -8.64}, {"member": "HF", "r²SCAN+rVV10": -1.69, "CCSD(T) on a cluster": -1.66, "HSE06-D3(BJ)": -1.41, "rev-vdW-DF2": -1.47, "RPBE": -0.91, "ωB97M-V": -1.73}], "agreement": {"margin": 0.03, "all methods but RPBE and CCSD(T) on a cluster": {"on_each_member's_sign": {"agree": 2, "disagree": 0}, "on_each_pair's_order": {"agree": 1, "disagree": 0}}, "all methods": {"on_each_member's_sign": {"agree": 2, "disagree": 0}, "on_each_pair's_order": {"agree": 1, "disagree": 0}}, "HSE06-D3(BJ) against r²SCAN+rVV10": {"on_each_member's_sign": {"agree": 2, "disagree": 0}, "on_each_pair's_order": {"agree": 1, "disagree": 0}, "mean_difference": 0.29, "mean_absolute_difference_as_percent_of_the_mean_size": 5.7, "mean_absolute_difference_in_changes_between_members_as_percent_of_their_mean_size": 0.3}, "rev-vdW-DF2 against r²SCAN+rVV10": {"on_each_member's_sign": {"agree": 2, "disagree": 0}, "on_each_pair's_order": {"agree": 1, "disagree": 0}, "mean_difference": 0.375, "mean_absolute_difference_as_percent_of_the_mean_size": 7.3, "mean_absolute_difference_in_changes_between_members_as_percent_of_their_mean_size": 4.5}, "ωB97M-V against r²SCAN+rVV10": {"on_each_member's_sign": {"agree": 2, "disagree": 0}, "on_each_pair's_order": {"agree": 1, "disagree": 0}, "mean_difference": -0.07, "mean_absolute_difference_as_percent_of_the_mean_size": 1.4, "mean_absolute_difference_in_changes_between_members_as_percent_of_their_mean_size": 0.9}, "RPBE against r²SCAN+rVV10": {"on_each_member's_sign": {"agree": 2, "disagree": 0}, "on_each_pair's_order": {"agree": 1, "disagree": 0}, "mean_difference": 1.03, "mean_absolute_difference_as_percent_of_the_mean_size": 20.2, "mean_absolute_difference_in_changes_between_members_as_percent_of_their_mean_size": 7.4}}}]}